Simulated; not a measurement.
{"material": "amorphous SiO₂/largely crystalline HfO₂ with an oxide layer of 50% Gd and 50% Tm", "family": "dipole layers between amorphous silica and largely crystalline hafnia", "design": {"dopant": "Tm", "codopant": "Gd", "share": 50}, "added_cations_1e14_per_cm2": {"Gd": 3.63, "Tm": 3.63}, "method": "Learned potentials made this structure. NEP89 quenched the two films, and PET-MAD relaxed them, and then, with every mass set to 25 u, melted the middle of the stack at 5000 K, held it at 3200 K for 4.5 ps, cooled it to 1400 K in 9 ps and then to 100 K, and relaxed it. r²SCAN in VASP at 420 eV (PAW, Γ point, dipole correction) then relaxed it for up to 12 steps, towards 0.12 eV/Å. Atoms tagged 0 stayed where the potentials put them, and those tagged 2 moved as one body. A threshold shift is the vacuum step of a blank, which is the same stack with a layer of HfO₂, less this stack's. The learned potential is poor for open 4f shells, so it melted Y in place of Gd, and only the DFT relaxation tells the two apart. There Gd is trivalent, with its 4f electrons held in the core, so their levels are left out of the gap. The learned potential is poor for open 4f shells, so it melted Lu in place of Tm, and only the DFT relaxation tells the two apart. There Tm is trivalent, with its 4f electrons held in the core, so their levels are left out of the gap. Our DFT code has no PAW file of Eu, Gd or Yb with 4f in the core, so VASP calculated these cells. The undoped ones are our DFT code's.", "check_against_measurements": "This method missed its check: for six elements, differences between mean shifts were 0.32 V off, where 0.25 was allowed and predicting no change gives 0.44. That supports a large change's direction, and not its size. The other quantities are unchecked. Measured with Gd alone, in other stacks: about −0.35 V from a cap of unknown dose, though +0.11 V without the gate's silicon overlayer (Caraveo-Frescas et al., Applied Physics Letters, 2012). No measured shift was compared for Tm.", "limits": "There is no silicon channel, gate metal or fixed charge, and the layer was put at the interface by hand. The potentials have no explicit long-range electrostatics. PET-MAD's energies favour large dipoles more than r²SCAN's do, so it probably exaggerates differences between layers. The slab's free faces can set its gap. The melt's height is fixed by an assumed volume for each oxide, which the added thickness mostly repeats.", "note": "This is one small glass. Its step scatters from glass to glass by 0.6 to 1.2 V, depending on the layer, so only the mean of many is a prediction. A state's shares are of its weight inside VASP's PAW spheres, and another division would give other shares.", "caution": "Some of these results are doubtful; see the notes after them.", "zero_of_the_shifts": "The blank only adds HfO₂ to HfO₂, which should shift nothing, yet its vacuum step lies 0.26 ± 0.05 V from that of the stack with no layer, for an unknown cause. So the zero of these shifts is unsure by about that much, and those from the blank were mostly more negative than the measured ones.", "threshold_shift_of_all_cells_V": {"mean": -0.281, "standard_error": 0.082, "cells": 128, "mean_from_the_stack_with_no_layer": -0.016}, "r2SCAN": {"vacuum_step_hafnia_less_silica_eV": 0.304, "slab_gap_eV": 3.614, "highest_filled_state_shares": {"O": 0.96, "Si": 0.0, "Hf": 0.04, "Tm": 0.0, "Gd": 0.01}, "lowest_empty_state_shares": {"O": 0.51, "Si": 0.29, "Hf": 0.02, "Tm": 0.04, "Gd": 0.14}, "threshold_shift_V": -0.851, "largest_force_left_eV_per_angstrom": 0.118, "dopants": {"Gd": {"effective_coordination_number": 4.94, "oxygen_bond_angstrom": 2.254, "share_of_its_oxygens_on_Si": 0.53, "share_of_its_oxygens_on_Hf": 0.41}, "Tm": {"effective_coordination_number": 5.28, "oxygen_bond_angstrom": 2.206, "share_of_its_oxygens_on_Si": 0.41, "share_of_its_oxygens_on_Hf": 0.59}}, "Si_O_Si_bridges": 41, "oxygens_on_one_Si": 14, "O_O_bonds": 0}, "structure_from_the_learned_potentials": {"cell_angstrom": [10.5, 10.5, 29.0], "elements": "O O Si Si O O O O O Si O O O Si Si Si O O Si O Si O O Si O Si O Si O O O O O O O Si Si O Si O Si Si Si O O O Si Si O Si O O O O Si O O Si O O O O O O Si O O O O O Si O Hf O O O O Hf Hf Hf O O O O O Hf O Hf O Hf O O O O Hf Hf O O Hf O O O Hf Hf Hf O O O O Hf O O Hf O O Hf Hf O O O O O O O O Hf O Hf O O O O Hf O O O Hf Hf O Hf O O Hf O O O O Tm Tm Gd O O Gd O O O O O Gd Tm Tm O Gd O", "tags": "01011100010100111110101100111011011000000010000101000001101110110101001122121222111121212111222212121112122211222112112212211112111212212221121211111111111111111111", "positions_angstrom": [[4.548, 9.423, 6.147], [9.862, 3.39, 9.26], [1.286, 8.733, 8.756], [0.459, 2.274, 9.736], [9.65, 8.398, 15.575], [3.927, 2.048, 10.929], [8.358, 1.677, 8.318], [8.595, 7.397, 7.611], [8.01, 4.345, 7.423], [4.922, 5.668, 9.91], [7.079, 8.586, 5.658], [10.476, 1.087, 10.782], [4.397, 6.359, 8.534], [4.321, 5.8, 7.038], [1.908, 0.662, 13.964], [0.438, 8.023, 16.536], [8.777, 8.648, 9.766], [8.125, 4.705, 12.126], [6.199, 2.144, 14.687], [0.946, 1.65, 8.3], [9.36, 7.313, 9.022], [2.76, 8.645, 8.069], [5.948, 1.488, 9.573], [2.753, 2.83, 11.795], [8.089, 6.135, 5.432], [7.242, 4.876, 6.078], [7.261, 9.969, 11.563], [4.619, 2.466, 9.501], [3.821, 8.356, 16.533], [6.336, 0.711, 5.176], [2.845, 10.319, 15.008], [3.891, 6.452, 13.6], [6.229, 2.314, 7.215], [8.14, 7.374, 12.001], [3.832, 6.245, 10.934], [0.662, 1.818, 6.689], [0.393, 9.435, 6.082], [3.767, 2.085, 8.149], [6.037, 2.273, 5.617], [2.039, 2.406, 6.113], [8.977, 3.139, 7.887], [6.831, 1.205, 8.216], [0.543, 10.177, 11.384], [0.237, 0.528, 5.783], [6.647, 10.227, 7.595], [4.456, 2.57, 5.476], [3.451, 2.866, 6.732], [8.343, 8.867, 11.312], [1.895, 8.942, 5.64], [2.992, 6.017, 12.281], [9.952, 2.892, 6.604], [6.951, 3.549, 5.106], [3.434, 4.455, 7.014], [9.718, 8.455, 5.488], [8.378, 7.651, 6.024], [4.903, 4.048, 9.636], [1.572, 3.026, 10.682], [3.227, 8.516, 6.495], [5.503, 2.599, 13.27], [6.505, 0.573, 14.485], [2.588, 1.894, 13.088], [3.613, 6.975, 6.167], [4.518, 0.839, 17.497], [6.387, 6.037, 10.47], [6.135, 9.835, 6.097], [8.918, 6.034, 9.9], [0.512, 7.299, 8.933], [9.808, 9.278, 11.997], [0.296, 9.447, 7.695], [5.799, 5.492, 6.472], [7.874, 5.933, 11.163], [1.364, 9.478, 10.182], [1.346, 0.162, 22.364], [5.18, 8.917, 21.885], [8.739, 0.793, 16.174], [10.477, 0.166, 23.837], [1.635, 7.318, 20.16], [9.183, 1.912, 23.465], [1.345, 7.162, 22.363], [9.183, 8.911, 23.467], [10.103, 5.56, 14.197], [3.296, 2.058, 19.459], [1.201, 0.033, 20.232], [6.004, 8.056, 15.266], [5.226, 7.165, 23.843], [4.226, 8.338, 14.494], [8.037, 0.162, 23.893], [5.445, 7.048, 17.22], [2.457, 1.912, 22.081], [0.823, 5.45, 19.284], [9.518, 4.852, 19.03], [1.793, 4.401, 17.919], [10.478, 7.165, 23.838], [8.037, 3.663, 23.892], [3.93, 8.911, 23.468], [6.594, 7.163, 22.369], [1.437, 7.464, 15.322], [10.43, 5.418, 21.88], [1.371, 1.896, 19.539], [7.705, 1.913, 22.081], [5.296, 5.386, 16.075], [5.078, 3.468, 18.423], [7.915, 5.639, 19.805], [1.345, 3.663, 22.364], [10.428, 8.992, 19.556], [8.037, 7.162, 23.894], [5.226, 0.164, 23.842], [7.706, 5.414, 22.08], [3.536, 9.493, 19.134], [5.208, 1.614, 19.19], [7.708, 8.912, 22.081], [5.226, 3.664, 23.844], [3.929, 5.412, 23.47], [1.235, 3.737, 20.332], [9.004, 10.375, 20.196], [3.93, 1.911, 23.47], [3.728, 7.95, 20.154], [1.764, 1.377, 17.454], [10.431, 8.917, 21.881], [5.179, 5.417, 21.886], [6.518, 7.265, 20.3], [10.477, 3.664, 23.836], [2.785, 3.663, 23.892], [0.348, 6.728, 17.544], [9.081, 7.446, 20.024], [8.344, 1.807, 19.823], [2.709, 3.993, 15.39], [6.595, 0.162, 22.37], [6.531, 0.271, 20.215], [7.366, 3.662, 20.314], [7.156, 1.938, 18.285], [2.785, 0.162, 23.892], [10.325, 1.718, 16.556], [10.43, 1.917, 21.879], [2.459, 8.913, 22.077], [6.424, 8.747, 17.898], [9.182, 5.412, 23.466], [6.594, 3.663, 22.369], [5.179, 1.918, 21.886], [3.019, 10.056, 17.231], [1.051, 9.202, 17.527], [2.784, 7.162, 23.891], [7.52, 8.94, 19.575], [2.458, 5.413, 22.079], [9.985, 2.008, 18.663], [3.09, 4.318, 12.407], [7.005, 5.806, 18.038], [4.446, 4.371, 14.415], [5.677, 0.499, 12.424], [1.008, 5.166, 15.949], [10.022, 3.532, 15.922], [4.496, 9.462, 12.961], [7.734, 9.468, 16.171], [5.127, 2.705, 15.79], [8.973, 9.089, 18.116], [4.178, 6.757, 18.746], [1.46, 10.17, 12.715], [0.634, 1.277, 14.699], [9.126, 3.77, 13.85], [3.368, 3.009, 17.226], [6.646, 3.858, 17.117], [7.415, 3.192, 15.027], [0.015, 7.512, 13.571], [1.578, 6.696, 12.313]]}, "structure_after_r2SCAN": {"cell_angstrom": [10.5, 10.5, 29.0], "elements": "O O Si Si O O O O O Si O O O Si Si Si O O Si O Si O O Si O Si O Si O O O O O O O Si Si O Si O Si Si Si O O O Si Si O Si O O O O Si O O Si O O O O O O Si O O O O O Si O Hf O O O O Hf Hf Hf O O O O O Hf O Hf O Hf O O O O Hf Hf O O Hf O O O Hf Hf Hf O O O O Hf O O Hf O O Hf Hf O O O O O O O O Hf O Hf O O O O Hf O O O Hf Hf O Hf O O Hf O O O O Tm Tm Gd O O Gd O O O O O Gd Tm Tm O Gd O", "tags": "01011100010100111110101100111011011000000010000101000001101110110101001122121222111121212111222212121112122211222112112212211112111212212221121211111111111111111111", "positions_angstrom": [[4.548, 9.423, 6.147], [9.852, 3.414, 9.241], [1.286, 8.733, 8.756], [0.426, 2.281, 9.717], [9.449, 8.371, 15.404], [3.877, 2.029, 10.882], [8.358, 1.677, 8.318], [8.595, 7.397, 7.611], [8.01, 4.345, 7.423], [4.914, 5.677, 9.908], [7.079, 8.586, 5.658], [10.362, 1.115, 10.726], [4.397, 6.359, 8.534], [4.321, 5.8, 7.038], [1.727, 0.777, 13.9], [0.264, 8.082, 16.354], [8.738, 8.635, 9.728], [8.043, 4.624, 12.027], [6.065, 2.197, 14.54], [0.946, 1.65, 8.3], [9.362, 7.303, 9.022], [2.76, 8.645, 8.069], [5.943, 1.502, 9.563], [2.72, 2.85, 11.746], [8.089, 6.135, 5.432], [7.242, 4.876, 6.078], [7.046, 9.868, 11.455], [4.612, 2.475, 9.498], [3.586, 8.434, 16.44], [6.336, 0.711, 5.176], [2.605, 10.429, 14.966], [3.681, 6.502, 13.54], [6.229, 2.314, 7.215], [8.097, 7.344, 11.944], [3.852, 6.285, 10.926], [0.662, 1.818, 6.689], [0.393, 9.435, 6.082], [3.767, 2.085, 8.149], [6.037, 2.273, 5.617], [2.039, 2.406, 6.113], [8.977, 3.139, 7.887], [6.831, 1.205, 8.216], [0.415, 10.206, 11.346], [0.237, 0.528, 5.783], [6.647, 10.227, 7.595], [4.456, 2.57, 5.476], [3.451, 2.866, 6.732], [8.216, 8.852, 11.248], [1.895, 8.942, 5.64], [2.873, 6.061, 12.182], [9.952, 2.892, 6.604], [6.951, 3.549, 5.106], [3.434, 4.455, 7.014], [9.718, 8.455, 5.488], [8.378, 7.651, 6.024], [4.872, 4.056, 9.633], [1.542, 3.016, 10.633], [3.227, 8.516, 6.495], [5.374, 2.643, 13.114], [6.35, 0.619, 14.332], [2.541, 1.913, 13.019], [3.613, 6.975, 6.167], [4.277, 0.912, 17.408], [6.394, 6.039, 10.388], [6.135, 9.835, 6.097], [8.927, 6.014, 9.878], [0.512, 7.299, 8.933], [9.643, 9.354, 11.938], [0.296, 9.447, 7.695], [5.799, 5.492, 6.472], [7.852, 5.887, 11.114], [1.287, 9.506, 10.171], [0.959, 0.265, 22.161], [4.794, 9.02, 21.682], [8.631, 0.846, 15.922], [10.091, 0.269, 23.634], [1.302, 7.39, 19.97], [8.796, 2.015, 23.261], [0.958, 7.265, 22.16], [8.796, 9.014, 23.264], [10.07, 5.449, 13.933], [3.082, 2.208, 19.303], [0.887, 0.153, 20.051], [5.731, 8.089, 15.131], [4.839, 7.268, 23.64], [3.947, 8.382, 14.424], [7.651, 0.265, 23.689], [5.212, 7.113, 17.113], [2.071, 2.015, 21.877], [0.572, 5.518, 19.07], [9.251, 4.982, 18.826], [1.568, 4.417, 17.767], [10.092, 7.268, 23.634], [7.651, 3.766, 23.688], [3.543, 9.014, 23.265], [6.208, 7.266, 22.166], [1.288, 7.564, 15.13], [10.044, 5.521, 21.677], [1.177, 2.003, 19.381], [7.319, 2.016, 21.878], [5.115, 5.446, 15.971], [4.909, 3.542, 18.242], [7.674, 5.762, 19.668], [0.959, 3.766, 22.16], [10.127, 9.112, 19.392], [7.65, 7.264, 23.691], [4.839, 0.267, 23.638], [7.32, 5.516, 21.877], [3.216, 9.557, 19.022], [4.986, 1.719, 19.077], [7.322, 9.015, 21.878], [4.84, 3.767, 23.64], [3.543, 5.515, 23.266], [0.902, 3.827, 20.151], [8.688, 10.492, 20.021], [3.544, 2.014, 23.267], [3.389, 8.004, 20.01], [1.556, 1.438, 17.321], [10.044, 9.02, 21.677], [4.793, 5.52, 21.683], [6.232, 7.36, 20.12], [10.091, 3.767, 23.632], [2.398, 3.766, 23.688], [0.198, 6.783, 17.351], [8.785, 7.571, 19.837], [8.152, 1.93, 19.694], [2.593, 4.027, 15.215], [6.208, 0.264, 22.166], [6.174, 0.294, 20.058], [7.111, 3.765, 20.122], [6.959, 1.966, 18.168], [2.399, 0.265, 23.689], [10.138, 1.806, 16.468], [10.044, 2.02, 21.675], [2.072, 9.016, 21.874], [6.183, 8.804, 17.732], [8.795, 5.515, 23.262], [6.207, 3.766, 22.166], [4.792, 2.021, 21.682], [2.79, 10.133, 17.132], [0.807, 9.284, 17.345], [2.398, 7.265, 23.687], [7.224, 9.043, 19.415], [2.071, 5.516, 21.876], [9.771, 2.109, 18.509], [3.002, 4.36, 12.289], [6.767, 5.913, 17.912], [4.358, 4.435, 14.292], [5.469, 0.495, 12.316], [0.891, 5.214, 15.764], [9.81, 3.621, 15.872], [4.232, 9.51, 12.889], [7.54, 9.508, 16.004], [5.003, 2.74, 15.653], [8.716, 9.219, 17.961], [3.887, 6.848, 18.595], [1.287, 10.245, 12.689], [0.454, 1.54, 14.514], [9.111, 3.578, 13.728], [3.202, 3.062, 17.073], [6.52, 3.933, 17.002], [7.269, 3.261, 14.861], [-0.167, 7.469, 13.392], [1.457, 6.731, 12.088]]}, "notes_on_the_results": {"known_limit": "Where our DFT code holds a lanthanide's 4f shell in the core, it uses pslibrary's PAW files with an added f projector. That projector was set by agreement with VASP, so a repeat in VASP isn't wholly independent. "}, "run_times": ["melt and quench of 2 cells with the learned potential PET-MAD, 64 runs (164 atoms): 3,252 to 5,712 s each on 4 vCPUs (AMD EPYC, Intel Xeon).", "r²SCAN relaxation in VASP, 128 runs (164 atoms): 1,380 to 11,804 s each on 16 vCPUs (AMD EPYC, Intel Xeon).", "HSE06 single point in VASP, 4 runs (164 atoms): 1,364 to 2,276 s each on 16 vCPUs (AMD EPYC)."]}